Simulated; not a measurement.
{"formula": "ScNi2", "space_group": "Fd-3m", "property": "relaxed structure and ground state", "method": {"name": "vdW-DF3-opt2", "program": "VASP 6.6.1", "in_general": "The crystal is relaxed with density functional theory in VASP, a plane-wave PAW code, using vdW-DF3-opt2, a nonlocal van der Waals functional, with spin. DFT starts from a learned potential's guess (PET-MAD or PET-OMat) where that lies near the starting structure, and from the starting structure too where the guess goes far. A few collinear magnetic orders are tried wherever a moment survives, and the relaxation keeps the starting symmetry unless such an order lowers it. All this is at 0 K, for perfectly ordered crystals, without zero-point energy, spin–orbit coupling or a Hubbard U. VASP gives the energies, forces and stresses, and our own optimiser moves the atoms and the cell, with the stress corrected for the finite cutoff."}, "values": {"volume_Å3_per_atom": 13.4, "density_g_per_cm3": 6.71, "formation_energy_eV_per_atom": -0.558, "band_gap_eV": 0.0, "magnetic_order": "none"}, "structure": {"origin_choice": 2, "cell": {"a": 6.851}, "sites": [["Sc", "8a", 0.125, 0.125, 0.125], ["Ni", "16d", 0.5, 0.5, 0.5]], "relaxed_in": "vdW-DF3-opt2", "starting_structure": "a measured one from the Crystallography Open Database", "before_relaxation": {"space_group": "Fd-3m", "origin_choice": 2, "cell": {"a": 6.906}, "sites": [["Sc", "8a", 0.125, 0.125, 0.125], ["Ni", "16d", 0.5, 0.5, 0.5]]}}, "measured": ["Measured at an unlisted temperature: a = 6.906 Å (Izvestiya Akademii Nauk SSSR, Metally, page 203, 1984; COD 1522484). The relaxed volume is 2.4% smaller."], "notes_on_the_results": {"notes": ["Relaxed ScNi₂: space group Fd-3m, 6 atoms in the primitive cell, 13.40 Å³ per atom, 6.71 g/cm³", "Neighbours: Sc has 12 Ni at 2.84 Å and 4 Sc at 2.97 Å. Ni has 6 Ni at 2.42 Å and 6 Sc at 2.84 Å [icosahedron].", "Formation energy: −0.558 eV per atom, from hcp Sc (space group P6_3/mmc) and ferromagnetic fcc Ni (space group Fm-3m).", "Magnetism: no moments. No lower state came from starting with parallel spins.", "Band gap (vdW-DF3-opt2): none, so it is a metal. The density of states at the Fermi level, averaged over about 0.1 eV, is 0.67 per eV per atom."]}, "run_times": {"this_calculation": ["VASP, vdW-DF3-opt2 single point, 5 runs (6 atoms): from 43 s (4×4×4 k-mesh, spin-polarised, light settings) to 8.6 min (7×7×7 k-mesh, spin-polarised, light settings) on 16 vCPUs, summing to 12 min.", "The learned potential PET-OMat, finite-difference Hessian to precondition DFT's relaxation (6 atoms): 10 s on 4 vCPUs (AMD EPYC).", "VASP, vdW-DF3-opt2 relaxation (6 atoms, 6×6×6 k-mesh, 3 steps): 4.0 min on 16 vCPUs (Intel Xeon).", "VASP, vdW-DF3-opt2 single point with band energies (6 atoms, 8×8×8 k-mesh, bands at 68 k-points): 95 s on 16 vCPUs (AMD EPYC).", "Together these used 4.8 vCPU-hours."]}}